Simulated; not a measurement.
{"formula": "InAsO4", "space_group": "Pnma", "property": "refractive index and optical absorption", "method": {"name": "r²SCAN by independent particles, moved to HSE06's gap, without excitons, local fields, phonons or spin–orbit coupling", "program": "dft", "known_error": "In our tests on 54 crystals with direct gaps over 1.2 eV, it missed the refractive index measured below the gap by 3% on average, while Abbe numbers were about a quarter too high, and absorption near the edge was often only half the measured."}, "notes": ["The remaining notes are on the crystal's structure and ground state.", "The gap in r²SCAN is typically 20 to 30% too narrow, by our tests."], "values": {"refractive_index_at_long_wavelengths": 1.8, "electronic_permittivity": 3.22, "refractive_index_at_589_nm": 1.82, "refractive_index_at_589_nm_by_polarisation": {"along a": 1.81, "along b": 1.85, "along c": 1.81}, "birefringence_at_long_wavelengths": 0.041, "birefringence_at_589_nm": 0.04, "abbe_number": 40, "onset_of_direct_absorption_at_1_per_μm_eV": 4.39, "onset_above_band_gap_eV": 0.38, "onset_of_direct_absorption_at_10_per_μm_eV": 5.39, "direct_absorption_at_589_nm_per_μm": 0, "efficiency_of_an_ideal_solar_cell_0.5_μm_thick_by_direct_absorption_percent": 0.0}, "structure": {"cell": {"a": 9.323, "b": 6.962, "c": 4.95}, "sites": [["In", "4a", 0, 0, 0], ["As", "4c", 0.1797, 0.25, 0.4796], ["O", "4c", 0.1193, 0.25, 0.8051], ["O", "4c", 0.3628, 0.25, 0.44], ["O", "8d", 0.1269, 0.0441, 0.3382]], "relaxed_in": "r²SCAN", "starting_structure": "a guess, made by putting other elements into another crystal's structure, and relaxing or resizing it with learned potentials"}, "ground_state": {"method": "r²SCAN", "program": "dft", "energy_above_hull_meV_per_atom": 7, "magnetic_order": "none"}, "notes_on_the_results": {"notes": ["Every transition is moved up by 1.18 eV, which makes the least direct gap 4.21 eV, as in HSE06. The band gap in HSE06 is 4.01 eV, and without phonons nothing is absorbed between the two.", "The transition across r²SCAN's least direct gap, at Γ, is weak: its Kane energy 2|p|²/m is 0.31 eV, as a mean over polarisations (0.00 along a, 0.00 along b and 0.93 along c). That is summed over the 2 transitions within about 0.03 eV of the lowest. The first transition at that point whose mean Kane energy is 1 eV or more lies 0.69 eV higher.", "Some polarisation reaches 1 per μm at 4.31 eV, and at 4.87 eV all of them do, a spread of 0.56 eV. By axis, it is first reached at 4.31 eV along a, 4.87 eV along b and 4.34 eV along c.", "Up to 11 eV, the mean ε₂, smoothed, has a peak of 2.6 at 8.5 eV.", "The onsets share the error of HSE06's gap. In our tests on crystals other than halides to which it gave 4 to 6 eV, HSE06 missed 14 measured band gaps by 0.4 eV on average, nearly always too narrow, and 28 edges of absorption by as much, either way.", "The remaining notes are on the crystal's structure and ground state.", "The crystal lies 7 meV per atom above another structure of this formula, one from our own calculations in space group Pbcn."]}, "run_times": {"this_property": ["HSE06 single point (24 atoms, 32 k-points): 24 s on 16 vCPUs (AMD EPYC).", "r²SCAN single point with independent-particle optics, 2 runs (24 atoms, 48 k-points): 28 s (1 k-point for the optics, 38 empty bands) and 9.7 min (70 empty bands) on 4 vCPUs (AMD EPYC).", "Together these used 47 vCPU-minutes."]}}